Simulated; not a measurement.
{"formula": "Fr2TlCoF6", "space_group": "Immm", "property": "refractive index and optical absorption", "method": {"name": "r²SCAN+U by independent particles, moved to HSE06's gap, without excitons, local fields, phonons or spin–orbit coupling", "program": "dft", "known_error": "We have no test on magnets, and in our tests on 54 other crystals with direct gaps over 1.2 eV, it missed the refractive index measured below the gap by 3% on average."}, "notes": ["In a magnet one shift for all transitions is crude, and those within an ion's own shell, which colour many such crystals, are missing. If p, d or f levels of Tl form a band edge, spin–orbit coupling mixes them, which can brighten a weak or forbidden transition, though not one that parity forbids, and can shrink the spread between polarisations.", "The onsets share the error of HSE06's gap. In our tests on 44 magnetic insulators of 3d metals, HSE06 missed the measured gap, mostly an edge of absorption, by 0.7 eV on average, and was usually too wide.", "The remaining notes are on the crystal's structure and ground state.", "Nearly all the compounds of Fr from which the hull is built are copies of like elements' compounds, so a missing competing phase is likelier than usual.", "In our tests on five chlorides and bromides, the gap in r²SCAN with a U was up to 1.5 eV too narrow. We have tested no fluoride, whose gap may be several eV too narrow.", "r²SCAN+U can choose the wrong magnetic order, or give one to a crystal that really has none.", "With a U, an order of the d orbitals can distort a crystal far more than it really does."], "caution": "Some of these results are doubtful; see the notes after them.", "structure": {"cell": {"a": 6.512, "b": 6.545, "c": 9.281}, "sites": [["Fr", "4i", 0, 0, 0.2508], ["Tl", "2b", 0, 0.5, 0.5], ["Co", "2d", 0.5, 0, 0.5], ["F", "4j", 0.5, 0, 0.2891], ["F", "8n", 0.2051, 0.2894, 0]], "relaxed_in": "r²SCAN+U (U = 2.3 eV on Co)", "starting_structure": "a guess, made by putting other elements into another crystal's structure, with its cell estimated from like compounds, by learned potentials and a fit to DFT's volumes"}, "values": {"refractive_index_at_long_wavelengths": 1.73, "electronic_permittivity": 2.98, "refractive_index_at_589_nm": 1.78, "abbe_number": 15, "onset_of_direct_absorption_at_1_per_μm_eV": 2.86, "onset_above_band_gap_eV": 0.03, "onset_of_direct_absorption_at_10_per_μm_eV": 4.0, "direct_absorption_at_589_nm_per_μm": 0, "efficiency_of_an_ideal_solar_cell_0.5_μm_thick_by_direct_absorption_percent": 5.9}, "ground_state": {"method": "r²SCAN+U", "program": "dft", "energy_above_hull_meV_per_atom": 17, "magnetic_order": "antiferromagnetic"}, "notes_on_the_results": {"notes": ["Every transition is moved up by 1.14 eV, which makes the least direct gap 2.84 eV, as in HSE06. That is also its band gap, to within 0.02 eV.", "The transition across r²SCAN+U's least direct gap is weak: its Kane energy 2|p|²/m is 0.12 eV, as a mean over polarisations (0.06 along a, 0.00 along b and 0.30 along c). No transition at that point up to 3.0 eV higher has a mean Kane energy of 1 eV.", "Some polarisation reaches 1 per μm at 2.84 eV, and at 3.04 eV all of them do, a spread of 0.20 eV. By axis, it is first reached at 2.95 eV along a, 2.87 eV along b and 2.84 eV along c.", "Up to 10 eV, the mean ε₂, smoothed by 0.1 eV, has 5 peaks, of which the lowest in energy and the most prominent are 0.47 at 3.0 eV, 1.7 at 5.2 eV, 3.5 at 7.4 eV and 2.1 at 8.8 eV.", "Sunlight (AM1.5G) offers 2.9 mA/cm² above the band gap of 2.83 eV, of which a film 500 nm thick on a mirror, with no reflection at its front, absorbs 2.5. With only the radiative loss of a perfect absorber with that gap, a film's efficiency would be 5.9%.", "The order of its spins splits polarisations that the given structure makes alike, so the spread of the onsets is unsure, and the birefringence may owe something to that order.", "The remaining notes are on the crystal's structure and ground state.", "The crystal's structure is within 0.1 Å of space group Fm-3m.", "The crystal's relaxation began in space group Fm-3m with 10 atoms in the primitive cell, and didn't keep that symmetry."]}, "run_times": {"this_property": ["HSE06 single point with band energies (20 atoms, 15 k-points, bands at 3 k-points, spin-polarised): 57 s on 32 vCPUs (Intel Xeon).", "r²SCAN+U single point with independent-particle optics, 2 runs (20 atoms, 108 k-points, spin-polarised): 54 s (1 k-point for the optics, 42 empty bands) and 19 min (87 empty bands, k·p interpolation between the k-points) on 16 vCPUs.", "Together these used 5.8 vCPU-hours."]}}